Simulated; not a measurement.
{"formula": "Mg2MoRu", "space_group": "P4mm", "property": "electric field gradients and quadrupole couplings", "method": {"name": "r²SCAN", "program": "dft", "known_error": "In our tests on 74 crystals, 83 quadrupole couplings of various elements lay typically 10% from the measured ones, and within 25% four times in five, though small ones can be far off."}, "notes": ["The gradients are for atoms at rest. Vzz is the tensor's principal value of largest size. A coupling is the size of eQVzz/h, for the isotope's tabulated quadrupole moment Q (Stone, IAEA, INDC(NDS)-0833, 2021). A site's number counts its element's sites in the structure's order."], "caution": "Some of these results are doubtful; see the notes after them.", "structure": {"cell": {"a": 3.076, "c": 7.186}, "sites": [["Mg", "1a", 0, 0, 0], ["Mg", "1b", 0.5, 0.5, 0.306], ["Mo", "1a", 0, 0, 0.5685], ["Ru", "1b", 0.5, 0.5, 0.7584]], "relaxed_in": "r²SCAN", "starting_structure": "a calculated one from the Alexandria database"}, "values": {"sites": {"Mg1": {"Vzz_1e21_V_per_m2": 0.57, "asymmetry": 0.0, "Vzz_axis": "along c (towards a neighbouring Mo)", "isotope": "25Mg", "quadrupole_coupling_size_MHz": 2.73, "highest_NQR_line_MHz": 0.818}, "Mg2": {"Vzz_1e21_V_per_m2": 1.05, "asymmetry": 0.0, "Vzz_axis": "along c", "isotope": "25Mg", "quadrupole_coupling_size_MHz": 5.07, "highest_NQR_line_MHz": 1.52}, "Mo": {"Vzz_1e21_V_per_m2": 6.7, "asymmetry": 0.0, "isotope": "95Mo", "quadrupole_coupling_size_MHz": 3.57, "highest_NQR_line_MHz": 1.07}, "Ru": {"Vzz_1e21_V_per_m2": -3.71, "asymmetry": 0.0, "isotope": "101Ru", "quadrupole_coupling_size_MHz": 41.3, "highest_NQR_line_MHz": 12.4}}}, "ground_state": {"method": "r²SCAN", "program": "dft", "energy_above_hull_meV_per_atom": 85, "magnetic_order": "none"}, "notes_on_the_results": {"notes": ["At Mo and Ru, a coarser mesh of k-points may change the gradient by up to a quarter, or by 0.04 × 10²¹ V/m² where it is small."]}, "run_times": {"this_property": ["r²SCAN single point with electric field gradients (4 atoms, 14,256 k-points): 38 s on 16 vCPUs (Intel Xeon).", "r²SCAN single point with electric field gradients (4 atoms, 5,776 k-points): 47 s on 4 vCPUs (Intel Xeon).", "Together these used 13 vCPU-minutes."]}}